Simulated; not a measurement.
{"title": "Selective deposition: Ru(tmm)(CO)₃ [tricarbonyl(trimethylenemethane)ruthenium] on a layer of the inhibitor tBuCOOH [pivalic acid] on amorphous Si₃N₄ with 4.3 NH₂ and 4.3 NH per nm²", "layer": {"each_molecule_binds_by": "tBuCOOH + NH₂* → C₅H₉O₂* + NH₃", "molecules_in_the_full_cell": 4, "molecules_per_nm2": 3.4, "note": "The layer is taken as given here, whether or not it would form and last at a process's temperature."}, "notation": "A star marks what is bound to the surface, and an inhibitor's group is written as its formula in square brackets.", "series": [{"series": "Selective deposition: Ru(tmm)(CO)₃ [tricarbonyl(trimethylenemethane)ruthenium] on a layer of tBuCOOH [pivalic acid] on each surface", "what_changes": "the surface"}, {"series": "Selective deposition: each precursor on a layer of tBuCOOH [pivalic acid] on amorphous Si₃N₄ with 4.3 NH₂ and 4.3 NH per nm²", "what_changes": "the precursor"}, {"series": "Selective deposition: Ru(tmm)(CO)₃ [tricarbonyl(trimethylenemethane)ruthenium] on a layer of each inhibitor on amorphous Si₃N₄ with 4.3 NH₂ and 4.3 NH per nm²", "what_changes": "the inhibitor"}], "method": {"slab": "The slab was cut from a glass that learned NEP potentials quenched from the melt, and that r²SCAN+rVV10 relaxed to zero stress. Its lower part is held, and the cut bonds there are capped with H. The learned PET-MAD-S 1.6 annealed both the glass and the slab's top, and r²SCAN+rVV10 then chose among several forms. Learned potentials proposed the layer's packing. For this record DFT relaxed all but the 39 held atoms of the slab's 157 (Si₃₁C₂₀H₅₆N₄₂O₈), in a periodic cell of 10.73 by 10.87 Å at 87° (1.16 nm²) that is 32.5 Å high. Those atoms and that height are the full layer's.", "dft": "Plane-wave PAW DFT, with a cutoff of 540 eV (around which the plane waves fade out), the Γ point alone, Gaussian smearing of 0.01 eV and a dipole correction. Each gas is one molecule in a box, at the same cutoff. Structures were converged on r²SCAN+rVV10's own forces, to 0.05 eV/Å, or at worst 0.1, unless a doubt says otherwise, by our optimiser, in which a learned potential only chooses the next point. Each energy is then a single point with a search for lower electronic states, magnetic ones included. The values in HSE06-D3(BJ), optB88-vdW, rev-vdW-DF2 and ωB97M-V are such single points on r²SCAN+rVV10's structures, and not those methods' own minima or saddles.", "search": "The structures were proposed by the potential PET-MAD (PET-MAD-S 1.6, learned from r²SCAN without spin), with D3(BJ) added. For binding, the whole precursor was dropped on the layer from up to 32 starts, and the lowest were briefly annealed with the layer. A reaction's own start counts as bound too, unless the potential's way in to it has a hump that would hinder it. A lower start behind such a hump is noted, or listed as a reaction if it binds by over 1.8 eV. Each search's energies count from the lowest, in DFT, of a few forms of the layer alone, among them any lower one that it had itself made. These reactions were searched, unless a note says otherwise: the sort that is fastest on the clean face and up to two others, at the roomiest places that the layer leaves, and the likeliest of a few sorts of attack on the inhibitor. For each, the precursor was lowered into the layer from up to 32 starts, held with its bonds half made, and annealed. The lowest structures were climbed to saddles, or scanned along those bonds. Where the top was low, the precursor was also drawn back out by stages, to look for a higher point on its way in. DFT then converged the best path's top and its products, but didn't follow the path between them. A saddle has a negative curvature in DFT along the reacting bonds, and may have soft unstable motions besides. Where none was reached, the top is a structure that springs held, without the springs' energy, which can lie above or below the true saddle. Where the way in has a top too, the values are for the one whose free energy at 500 K is estimated to be higher, and each rate takes whichever is higher by its own method and temperature. One search or more was repeated with springs that keep the face's reacting atoms or the attacked inhibitor in place, as its first path had strayed. That can also bar a real path, such as one that pulls an atom out of the face. A second learned potential also annealed some of the best structures, and its structure is used where DFT found that clearly lower. A lower pose or path, or another reaction altogether, may exist.", "warnings": "The optimiser's points go through the program's interface for dynamics, which can warn of a trajectory's energy whenever the search jumps to an unrelated structure. A real change of electronic state at a given structure shows against its single point, and is then listed as a doubt.", "states": "All of these are r²SCAN+rVV10's, unless a key names another method. An atom's number is its place in the cell, and a bonded neighbour is any atom within about 1.3 times the sum of the covalent radii, which at a saddle can be a mere contact. Energies count from the surface before the step, with any arriving gas far away. A slab's gap and edges are those of the whole thin slab at its k-points, surface states and underside included, so they aren't the material's own. The dipole is the whole cell's, and is positive where its positive end is on top. The room above a site is the mean distance to the inhibitors' nearest heavy atom from points 1.5, 3 and 4.5 Å above it, each counted up to 6 Å. Positions are those of the precursor and the atoms that hold it, with the vacuum along +z.", "rates": "Rates are by transition-state theory, from each named method's energies on r²SCAN+rVV10's structures, with a value for each temperature. The spread is the range of the methods' logarithms. rev-vdW-DF2 and optB88-vdW are close kin, so their agreement shows little. Gases are ideal, with their translation, rigid rotation, symmetry number and spin. Estimated vibrations come from a rule of ours, which turns a gas's rigid motions into soft vibrations and is fitted to calculated ones, so their prefactors are only typical ones. On 919 calculated states, most of them outside that fit, it misses the free energy's thermal part by 12% on average (about 13-fold in a rate at 280 °C), and by far more with bulky ligands, so it's shifted to match a like calculated state where there is one. For a bulky precursor that is bonded or reacting on an insulator's layer, that shift instead comes from fits of ours to how tightly its structure is held, made on about 4,000 calculated states. With each face left out in turn, they miss those states' thermal part by 5% on average (about threefold in a rate at 250 °C). They're less sure in the most crowded states, and at a top that is no saddle. Every site is taken to cover 0.2 nm², to match the calculated one, to ignore its neighbours and to trap each molecule that strikes it while it's empty. Desorption follows from that by detailed balance. “At once” marks a constant over kT/h, about 10¹³ s⁻¹, where this theory fails and no spread is given. A reaction's rate is how fast an unreacted site is converted for good, if that were its only reaction. A product can fall back until its by-product leaves, or until a further step uses it up, which is assumed to take a second. Only the time that a site spends unreacted is counted, so a rate can exceed that step's. The rate includes the wait for a molecule, so it can't exceed the collisions, and methods that all reach that limit may still differ on the barrier. Tunnelling, other conformers and a weakly bound molecule's free gliding are left out, so the spread isn't the whole error. These are single steps on an ideal face, and not rates of growth."}, "known_errors": ["This method's transition states missed our check against measurements: r²SCAN+rVV10 put 18 of 19, mostly of small molecules on silicon and metals, lower against the gas than experiments do, and was off by 0.38 eV on average (76% of their mean size, or 3.7 decades in a rate at 250 °C), and rev-vdW-DF2 by 0.30 eV (59%). A second check judged r²SCAN+rVV10's mean errors by pass marks that we fixed beforehand. Its measurements are mostly of small molecules, and its desorptions mostly of weakly bound ones, near 200 K. The 55 free-energy barriers to desorption from metals were 22% off, mostly too high, which passes, but is no better than guessing one value for all (rev-vdW-DF2 was 30% off, mostly too low, and misses). Without Au and Ag r²SCAN+rVV10's error is 32%, which would miss. The 31 on bare oxides and graphite were 18% off, which passes (rev-vdW-DF2 was 29% off, and misses). The 20 prefactors of desorption were 1.5 decades off, mostly too high, which only just passes, but is no better than guessing one value for all. The 16 free-energy barriers to a first reaction on metals were 26% off, mostly too low, which misses (rev-vdW-DF2 was 26% off, mostly too low, and misses). The 14 free-energy barriers to a layer's decomposition on metals were 51% off, mostly too high, which misses, and is no better than guessing one value for all (rev-vdW-DF2 was 50% off, and misses). The worst was four times too high, in a perfect layer that left its fragments no free site, and 3 more layers gave no value. The 10 chances that a precursor reacts at a collision were 4.2 decades off, too high in 8, which misses, and is no better than guessing one value for all (rev-vdW-DF2 was 4.0 decades off, too high in 8, and misses). About half of those references are our estimates from the dose that saturates a face, whereas the calculation is for its best site. The 12 chances that H₂ or CH₄ reacts at a collision with a metal were 1.6 decades off, too high in 12, which passes (rev-vdW-DF2 was 1.0 decades off, too high in 10, and passes). The 43 full layers' densities were 27% off, which misses. On metals the outcome was right for 42 of 43 molecules that react on heating, and 18 of 27 that leave whole, which misses. Another 5 of its slowest cases hadn't ended. No rate was checked for a precursor of Mo, Ru or Hf, on a native oxide, or for any precursor on a layer.", "The layer is one packing in a small periodic cell, on an ideal slab, and a missing molecule repeats in every cell. A real layer has a range of gaps, and boundaries and dirt, and can spread aside to make room. A co-reactant can also change it, as by hydrolysing a silane's remaining ligands. So these numbers don't say whether a real film grows. No barrier in a layer has been checked against a measurement.", "Forty cases on layers were searched again, from another seed and with twice the effort. In r²SCAN+rVV10, 76 bound states moved by 0.06 eV on average (5% of the binding), and three were lower by 0.2 to 0.9 eV. 126 reactions' tops moved by 0.15 eV (13% of their mean distance from the gas's level): 12 were lower by 0.2 to 1.3 eV, and 14 higher by 0.2 to 1.0. So the fastest rate at 250 °C moved over a hundredfold on 17 of 75 faces. Both searches share their potentials and their rules for sites, and can miss the same path.", "Outside the rates, energies are electronic ones, extrapolated to no smearing, with no zero-point, thermal or entropy terms and no spin–orbit coupling. They hold for this slab and coverage, and the slab's size wasn't varied for this case.", "These are calculated steps on ideal slabs, and no forecast of whether or where a film grows, even where the methods agree. A rule that we built on such steps called 22 of 50 published cases of selective deposition rightly (44%), where always saying “no selectivity” gets 25.", "The Si₃N₄ slab isn't in its lowest form. The values here count from the slab as it was prepared, unless they say otherwise."], "doubts": ["This is one patch of 1.2 nm² of one glass, whose sites differ from each other and from other patches'. Its top has tetrahedra that share an edge, which may be unusually reactive."], "on_the_full_layer": {"the_layer_alone": {"room_above_the_roomiest_site_Å": 2.3, "gap_eV": {"r²SCAN+rVV10": 4.0, "HSE06-D3(BJ)": 4.98}, "band_edges_from_the_vacuum_eV": {"r²SCAN+rVV10": {"highest_filled": -5.04, "lowest_empty": -1.04}, "HSE06-D3(BJ)": {"highest_filled": -5.66, "lowest_empty": -0.69}}, "dipole_e_Å": 0.15}, "binding": {"value": {"quantity": "adsorption energy of the whole precursor, which is negative where it binds", "eV": {"r²SCAN+rVV10": -0.43, "HSE06-D3(BJ)": -0.44, "optB88-vdW": -0.58, "rev-vdW-DF2": -0.38, "ωB97M-V": -0.49}, "agreement": "The slab's 5 methods with dispersion agree on the sign, and span 0.20 eV, or 47% of r²SCAN+rVV10's value."}, "held_by": "no bond or hydrogen bond, going by distances", "shortest_distances_Å": {"its O to an inhibitor's H": 2.61}, "height_of_its_Ru_above_the_undisturbed_layer's_highest_heavy_atom_Å": 2.5, "bader_charge_of_the_bound_molecule_e": -0.01}, "reactions": [{"sort": "loss of its CO to the gas", "equation": "Ru(tmm)(CO)₃ → Ru(tmm)(CO)₂* + CO"}, {"sort": "addition of the face's N–H to its tmm ligand and its Ru", "equation": "N–H* + Ru(tmm)(CO)₃ → N–Ru(CO)₃(tmm·H)*"}, {"sort": "an attack at a lone pair of the inhibitor's O", "equation": "[C₅H₉O₂]* + Ru(tmm)(CO)₃ → [C₅H₉O₂]Ru(tmm)(CO)₂* + CO"}], "not_searched": ["The clean face's reaction Ru(tmm)(CO)₃ → RuC₇H₆O₃(NH₂)*, with what it took from the face in brackets wasn't searched here."], "rates": {"celsius": [150, 250, 350], "gas_pressure_Pa": 10, "log10_collisions_with_a_site_per_second": [4.2, 4.2, 4.1], "the_whole_molecule": {"vibrations": "estimated", "entropy_of_adsorption_J_per_mol_K_at_250_C_and_1_bar": -184, "desorption": {"log10_rate_constant_per_second": {"r²SCAN+rVV10": ["at once", "at once", "at once"], "rev-vdW-DF2": ["at once", "at once", "at once"], "optB88-vdW": [11.9, 13.0, "at once"], "HSE06-D3(BJ)": ["at once", "at once", "at once"], "ωB97M-V": ["at once", "at once", "at once"]}}, "log10_share_of_sites_taken_if_it_did_not_react": {"r²SCAN+rVV10": [-9.5, -10.3, -10.8], "rev-vdW-DF2": [-10.1, -10.8, -11.2], "optB88-vdW": [-7.7, -8.9, -9.6], "HSE06-D3(BJ)": [-9.4, -10.3, -10.8], "ωB97M-V": [-8.9, -9.8, -10.4], "spread": [2.4, 1.9, 1.6]}}, "reactions": [{"equation": "Ru(tmm)(CO)₃ → Ru(tmm)(CO)₂* + CO"}, {"equation": "N–H* + Ru(tmm)(CO)₃ → N–Ru(CO)₃(tmm·H)*"}, {"equation": "[C₅H₉O₂]* + Ru(tmm)(CO)₃ → [C₅H₉O₂]Ru(tmm)(CO)₂* + CO, where the inhibitor's group is in square brackets", "vibrations": "estimated", "over_its_transition_state_from_the_bound_molecule": {"log10_prefactor_per_second_at_250_C": 13.6, "arrhenius_activation_energy_eV_at_250_C": {"r²SCAN+rVV10": 2.07, "rev-vdW-DF2": 2.07, "optB88-vdW": 1.98, "HSE06-D3(BJ)": 2.08, "ωB97M-V": 1.87}, "log10_rate_constant_per_second": {"r²SCAN+rVV10": [-11.0, -6.3, -3.1], "rev-vdW-DF2": [-11.0, -6.3, -3.1], "optB88-vdW": [-9.9, -5.4, -2.4], "HSE06-D3(BJ)": [-11.1, -6.4, -3.2], "ωB97M-V": [-8.6, -4.4, -1.5], "spread": [2.5, 2.0, 1.7]}}, "log10_reverse_rate_constant_per_second": {"r²SCAN+rVV10": [10.0, 10.3, 10.4], "rev-vdW-DF2": [10.4, 10.6, 10.7], "optB88-vdW": [9.7, 10.0, 10.2], "HSE06-D3(BJ)": [9.9, 10.2, 10.4], "ωB97M-V": [8.6, 9.2, 9.5], "spread": [1.8, 1.4, 1.2]}, "desorption_of_its_by_product": {"log10_prefactor_per_second_at_250_C": 13.2, "arrhenius_activation_energy_eV_at_250_C": {"r²SCAN+rVV10": 0.11, "rev-vdW-DF2": 0.1, "optB88-vdW": 0.17, "HSE06-D3(BJ)": 0.12, "ωB97M-V": 0.12}, "log10_rate_constant_per_second": {"r²SCAN+rVV10": [11.8, 12.1, 12.3], "rev-vdW-DF2": [12.0, 12.2, 12.4], "optB88-vdW": [11.2, 11.6, 11.8], "HSE06-D3(BJ)": [11.8, 12.1, 12.3], "ωB97M-V": [11.8, 12.1, 12.2], "spread": [0.8, 0.6, 0.6]}}, "log10_chance_that_a_colliding_molecule_reacts_before_it_leaves": {"r²SCAN+rVV10": [-24.7, -20.8, -18.1], "rev-vdW-DF2": [-25.4, -21.3, -18.5], "optB88-vdW": [-21.9, -18.5, -16.1], "HSE06-D3(BJ)": [-24.8, -20.9, -18.1], "ωB97M-V": [-21.7, -18.3, -16.0], "spread": [3.7, 3.0, 2.5]}, "log10_rate_per_site_per_second_if_it_were_the_only_reaction": {"r²SCAN+rVV10": [-20.5, -16.6, -13.9], "rev-vdW-DF2": [-21.2, -17.2, -14.4], "optB88-vdW": [-17.7, -14.3, -12.0], "HSE06-D3(BJ)": [-20.6, -16.7, -14.0], "ωB97M-V": [-17.5, -14.1, -11.9], "spread": [3.7, 3.1, 2.5]}}]}}, "on_the_layer_with_one_molecule_missing": {"the_layer_alone": {"room_above_the_roomiest_site_Å": 3.7, "gap_eV": {"r²SCAN+rVV10": 3.98, "HSE06-D3(BJ)": 4.85}, "band_edges_from_the_vacuum_eV": {"r²SCAN+rVV10": {"highest_filled": -4.86, "lowest_empty": -0.88}, "HSE06-D3(BJ)": {"highest_filled": -5.49, "lowest_empty": -0.64}}, "dipole_e_Å": 0.28}, "binding": {"value": {"quantity": "adsorption energy of the whole precursor, which is negative where it binds", "eV": {"r²SCAN+rVV10": -0.72, "HSE06-D3(BJ)": -0.72, "optB88-vdW": -0.97, "rev-vdW-DF2": -0.63, "ωB97M-V": -0.82}, "agreement": "The slab's 5 methods with dispersion agree on the sign, and span 0.34 eV, or 47% of r²SCAN+rVV10's value."}, "held_by": "hydrogen bonding of its O to the face's H", "shortest_distances_Å": {"its O to the face's H": 2.14}, "height_of_its_Ru_above_the_undisturbed_layer's_highest_heavy_atom_Å": 0.2, "bader_charge_of_the_bound_molecule_e": -0.01}, "reactions": [{"sort": "loss of its CO to the gas", "equation": "Ru(tmm)(CO)₃ → Ru(tmm)(CO)₂* + CO", "outcome": "DFT converged a saddle. On the way in between the inhibitors, the potential found no hump that lay above both its own top of the reaction and a level 1.1 eV under the gas.", "doubts": ["Its by-product was started where a simple model of dispersion holds it well, so it may bind more strongly elsewhere on the surface.", "Some of these results are doubtful; see the notes after them."], "values": [{"quantity": "energy of the saddle, from the layer and the gas apart", "eV": {"r²SCAN+rVV10": 2.05, "HSE06-D3(BJ)": 2.17, "optB88-vdW": 1.82, "rev-vdW-DF2": 2.27, "ωB97M-V": 1.83}, "agreement": "The slab's 5 methods with dispersion agree on the sign, and span 0.45 eV, or 22% of r²SCAN+rVV10's value."}, {"quantity": "barrier, from the bound precursor to the saddle", "eV": {"r²SCAN+rVV10": 2.78, "HSE06-D3(BJ)": 2.89, "optB88-vdW": 2.8, "rev-vdW-DF2": 2.91, "ωB97M-V": 2.65}, "agreement": "The slab's 5 methods with dispersion span 0.26 eV, or 9% of r²SCAN+rVV10's value."}, {"quantity": "that top less the same reaction's on the clean face, each from its own reactants apart, in its own cell and at its own best site, which needn't be the same one", "eV": {"r²SCAN+rVV10": 1.13, "HSE06-D3(BJ)": 1.33, "optB88-vdW": 1.12, "rev-vdW-DF2": 1.29, "ωB97M-V": 0.98}, "agreement": "The slab's 5 methods with dispersion agree on the sign, and span 0.35 eV, or 31% of r²SCAN+rVV10's value."}, {"quantity": "reaction energy with all the products on the surface, from the layer and the gas apart", "eV": {"r²SCAN+rVV10": 1.0, "HSE06-D3(BJ)": 0.98, "optB88-vdW": 0.78, "rev-vdW-DF2": 1.2, "ωB97M-V": 0.56}, "agreement": "The slab's 5 methods with dispersion agree on the sign, and span 0.64 eV, or 64% of r²SCAN+rVV10's value."}, {"quantity": "reaction energy with its last product in the gas, from the layer and the gas apart", "eV": {"r²SCAN+rVV10": 1.13, "HSE06-D3(BJ)": 1.12, "optB88-vdW": 0.96, "rev-vdW-DF2": 1.31, "ωB97M-V": 0.7}, "agreement": "The slab's 5 methods with dispersion agree on the sign, and span 0.61 eV, or 54% of r²SCAN+rVV10's value."}], "states": [{"state": "the reaction's top", "energy_eV": 2.05, "lengths_Å": {"Ru145–N94": 2.88, "Ru145–C156": 2.72}, "height_of_its_Ru_above_the_undisturbed_layer's_highest_heavy_atom_Å": -1.8, "bonded_neighbours_Å": {"N94": "H96 1.01, H95 1.01, Si62 1.74", "Ru145": "C160 1.87, C158 1.90, C147 2.06, C149 2.15, C148 2.20, C146 2.29", "C156": "O157 1.14"}, "bader_charges_e": {"N94": -1.56, "Ru145": 0.86, "C156": 1.12}, "gap_eV": {"r²SCAN+rVV10": 2.74, "HSE06-D3(BJ)": 3.61}, "dipole_e_Å": 0.02}, {"state": "the products on the surface", "energy_eV": 1.0, "lengths_Å": {"Ru145–N94": 2.33, "Ru145–C156": 6.25}, "height_of_its_Ru_above_the_undisturbed_layer's_highest_heavy_atom_Å": -2.2, "bonded_neighbours_Å": {"N94": "H95 1.02, H96 1.02, Si62 1.77, Ru145 2.33", "Ru145": "C158 1.87, C160 1.88, C147 2.04, C149 2.17, C146 2.21, C148 2.23, N94 2.33", "C156": "O157 1.13"}, "bader_charges_e": {"N94": -1.51, "Ru145": 0.87, "C156": 1.21}, "gap_eV": {"r²SCAN+rVV10": 3.6, "HSE06-D3(BJ)": 4.75}, "dipole_e_Å": -0.05}, {"state": "the surface without what leaves", "energy_eV": 1.13, "lengths_Å": {"Ru145–N94": 2.33}, "height_of_its_Ru_above_the_undisturbed_layer's_highest_heavy_atom_Å": -2.2, "bonded_neighbours_Å": {"N94": "H95 1.02, H96 1.02, Si62 1.78, Ru145 2.33", "Ru145": "C158 1.87, C160 1.88, C147 2.04, C149 2.17, C146 2.21, C148 2.22, N94 2.33"}, "bader_charges_e": {"N94": -1.51, "Ru145": 0.87}, "gap_eV": {"r²SCAN+rVV10": 3.82, "HSE06-D3(BJ)": 4.78}, "dipole_e_Å": -0.06}], "notes_on_the_results": {"doubts": ["Its saddle wasn't followed down to the reactants and the products."]}}, {"sort": "addition of the face's N–H to its tmm ligand and its Ru", "equation": "N–H* + Ru(tmm)(CO)₃ → N–Ru(CO)₃(tmm·H)*"}, {"sort": "an attack at a lone pair of the inhibitor's O", "equation": "[C₅H₉O₂]* + Ru(tmm)(CO)₃ → [C₅H₉O₂]Ru(tmm)(CO)₂* + CO", "outcome": "DFT converged a saddle, which in the learned potential leads from the whole precursor to the products. On the way in between the inhibitors, the potential found no hump that lay above both its own top of the reaction and a level 1.1 eV under the gas.", "doubts": ["Its by-product was started where a simple model of dispersion holds it well, so it may bind more strongly elsewhere on the surface."], "values": [{"quantity": "energy of the saddle, from the layer and the gas apart", "eV": {"r²SCAN+rVV10": 1.18, "HSE06-D3(BJ)": 1.18, "optB88-vdW": 0.86, "rev-vdW-DF2": 1.28, "ωB97M-V": 0.9}, "agreement": "The slab's 5 methods with dispersion agree on the sign, and span 0.42 eV, or 36% of r²SCAN+rVV10's value."}, {"quantity": "barrier, from the bound precursor to the saddle", "eV": {"r²SCAN+rVV10": 1.9, "HSE06-D3(BJ)": 1.9, "optB88-vdW": 1.83, "rev-vdW-DF2": 1.92, "ωB97M-V": 1.72}, "agreement": "The slab's 5 methods with dispersion span 0.20 eV, or 11% of r²SCAN+rVV10's value."}, {"quantity": "reaction energy with all the products on the surface, from the layer and the gas apart", "eV": {"r²SCAN+rVV10": 0.77, "HSE06-D3(BJ)": 0.77, "optB88-vdW": 0.47, "rev-vdW-DF2": 0.89, "ωB97M-V": 0.46}, "agreement": "The slab's 5 methods with dispersion agree on the sign, and span 0.43 eV, or 56% of r²SCAN+rVV10's value."}, {"quantity": "reaction energy with its last product in the gas, from the layer and the gas apart", "eV": {"r²SCAN+rVV10": 0.92, "HSE06-D3(BJ)": 0.93, "optB88-vdW": 0.67, "rev-vdW-DF2": 1.03, "ωB97M-V": 0.62}, "agreement": "The slab's 5 methods with dispersion agree on the sign, and span 0.41 eV, or 45% of r²SCAN+rVV10's value."}], "states": [{"state": "the reaction's top", "energy_eV": 1.18, "lengths_Å": {"Ru145–O135": 2.7, "Ru145–C156": 2.9}, "height_of_its_Ru_above_the_undisturbed_layer's_highest_heavy_atom_Å": -0.4, "bonded_neighbours_Å": {"O135": "C133 1.21", "Ru145": "C160 1.88, C158 1.88, C147 2.07, C149 2.13, C148 2.27, C146 2.30", "C156": "O157 1.13"}, "bader_charges_e": {"O135": -1.24, "Ru145": 0.89, "C156": 1.15}, "gap_eV": {"r²SCAN+rVV10": 2.79, "HSE06-D3(BJ)": 3.86}, "dipole_e_Å": -0.11}, {"state": "the products on the surface", "energy_eV": 0.77, "lengths_Å": {"Ru145–O135": 2.28, "Ru145–C156": 5.39}, "height_of_its_Ru_above_the_undisturbed_layer's_highest_heavy_atom_Å": -0.9, "bonded_neighbours_Å": {"O135": "C133 1.22, Ru145 2.28", "Ru145": "C158 1.87, C160 1.87, C147 2.07, C149 2.15, C146 2.27, C148 2.28, O135 2.28", "C156": "O157 1.13"}, "bader_charges_e": {"O135": -1.24, "Ru145": 0.93, "C156": 1.21}, "gap_eV": {"r²SCAN+rVV10": 3.27, "HSE06-D3(BJ)": 4.38}, "dipole_e_Å": -0.05}, {"state": "the surface without what leaves", "energy_eV": 0.92, "lengths_Å": {"Ru145–O135": 2.28}, "height_of_its_Ru_above_the_undisturbed_layer's_highest_heavy_atom_Å": -0.9, "bonded_neighbours_Å": {"O135": "C133 1.22, Ru145 2.28", "Ru145": "C158 1.87, C160 1.87, C147 2.07, C149 2.15, C146 2.26, C148 2.27, O135 2.28"}, "bader_charges_e": {"O135": -1.24, "Ru145": 0.93}, "gap_eV": {"r²SCAN+rVV10": 3.35, "HSE06-D3(BJ)": 4.44}, "dipole_e_Å": -0.04}], "positions_Å": {"the reaction's top": "C133 1.00 1.19 15.96; O135 2.13 1.31 16.39; Ru145 4.21 0.43 17.88; C146 5.27 2.00 19.18; C147 6.03 1.39 18.16; C148 5.73 1.72 16.81; C149 6.23 -0.03 18.35; H150 5.41 1.69 20.21; H151 4.90 3.01 19.03; H152 6.25 1.20 16.01; H153 5.38 2.72 16.59; H154 6.72 -0.58 17.56; H155 6.38 -0.41 19.36; C156 2.37 2.09 19.38; O157 2.24 2.17 20.51; C158 3.49 -0.70 19.19; O159 3.20 -1.47 20.00; C160 3.90 -0.79 16.49; O161 3.74 -1.56 15.64"}}], "not_searched": ["The clean face's reaction Ru(tmm)(CO)₃ → RuC₇H₆O₃(NH₂)*, with what it took from the face in brackets wasn't searched here."], "rates": {"celsius": [150, 250, 350], "gas_pressure_Pa": 10, "log10_collisions_with_a_site_per_second": [4.2, 4.2, 4.1], "the_whole_molecule": {"vibrations": "estimated", "entropy_of_adsorption_J_per_mol_K_at_250_C_and_1_bar": -184, "desorption": {"log10_prefactor_per_second_at_250_C": 17.6, "arrhenius_activation_energy_eV_at_250_C": {"r²SCAN+rVV10": 0.61, "rev-vdW-DF2": 0.52, "optB88-vdW": 0.86, "HSE06-D3(BJ)": 0.61, "ωB97M-V": 0.71}, "log10_rate_constant_per_second": {"r²SCAN+rVV10": [10.3, 11.7, 12.6], "rev-vdW-DF2": [11.3, 12.5, "at once"], "optB88-vdW": [7.3, 9.3, 10.6], "HSE06-D3(BJ)": [10.3, 11.7, 12.6], "ωB97M-V": [9.1, 10.8, 11.8], "spread": [4.0, 3.2, null]}}, "log10_share_of_sites_taken_if_it_did_not_react": {"r²SCAN+rVV10": [-6.0, -7.5, -8.5], "rev-vdW-DF2": [-7.1, -8.4, -9.2], "optB88-vdW": [-3.1, -5.1, -6.5], "HSE06-D3(BJ)": [-6.1, -7.5, -8.5], "ωB97M-V": [-4.9, -6.6, -7.7], "spread": [4.0, 3.3, 2.7]}}, "reactions": [{"equation": "Ru(tmm)(CO)₃ → Ru(tmm)(CO)₂* + CO", "vibrations": "estimated", "over_its_transition_state_from_the_bound_molecule": {"log10_prefactor_per_second_at_250_C": 11.1, "log10_rate_constant_per_second": {"r²SCAN+rVV10": [-21.8, -15.5, -11.2], "rev-vdW-DF2": [-23.3, -16.7, -12.3], "optB88-vdW": [-22.0, -15.7, -11.4], "HSE06-D3(BJ)": [-23.1, -16.6, -12.2], "ωB97M-V": [-20.2, -14.3, -10.2], "spread": [3.1, 2.4, 2.1]}}, "log10_rate_per_site_per_second_if_it_were_the_only_reaction": {"r²SCAN+rVV10": [-27.8, -23.0, -19.7], "rev-vdW-DF2": [-30.4, -25.1, -21.5], "optB88-vdW": [-25.1, -20.8, -17.8], "HSE06-D3(BJ)": [-29.2, -24.1, -20.7], "ωB97M-V": [-25.1, -20.8, -17.9], "spread": [5.3, 4.3, 3.7]}}, {"equation": "N–H* + Ru(tmm)(CO)₃ → N–Ru(CO)₃(tmm·H)*"}, {"equation": "[C₅H₉O₂]* + Ru(tmm)(CO)₃ → [C₅H₉O₂]Ru(tmm)(CO)₂* + CO, where the inhibitor's group is in square brackets", "vibrations": "estimated", "over_its_transition_state_from_the_bound_molecule": {"log10_prefactor_per_second_at_250_C": 12.8, "arrhenius_activation_energy_eV_at_250_C": {"r²SCAN+rVV10": 1.87, "rev-vdW-DF2": 1.89, "optB88-vdW": 1.8, "HSE06-D3(BJ)": 1.87, "ωB97M-V": 1.69}, "log10_rate_constant_per_second": {"r²SCAN+rVV10": [-9.4, -5.2, -2.3], "rev-vdW-DF2": [-9.6, -5.3, -2.4], "optB88-vdW": [-8.5, -4.5, -1.7], "HSE06-D3(BJ)": [-9.4, -5.2, -2.3], "ωB97M-V": [-7.3, -3.4, -0.8], "spread": [2.3, 1.9, 1.6]}}, "log10_reverse_rate_constant_per_second": {"r²SCAN+rVV10": [7.8, 8.7, 9.3], "rev-vdW-DF2": [8.0, 8.8, 9.4], "optB88-vdW": [8.1, 8.9, 9.5], "HSE06-D3(BJ)": [7.8, 8.7, 9.3], "ωB97M-V": [7.4, 8.3, 9.0], "spread": [0.7, 0.6, 0.5]}, "desorption_of_its_by_product": "at once", "log10_chance_that_a_colliding_molecule_reacts_before_it_leaves": {"r²SCAN+rVV10": [-19.7, -16.8, -14.9], "rev-vdW-DF2": [-20.9, -17.9, -15.7], "optB88-vdW": [-15.9, -13.8, -12.3], "HSE06-D3(BJ)": [-19.7, -16.9, -14.9], "ωB97M-V": [-16.4, -14.2, -12.6], "spread": [5.0, 4.1, 3.4]}, "log10_rate_per_site_per_second_if_it_were_the_only_reaction": {"r²SCAN+rVV10": [-15.4, -12.7, -10.7], "rev-vdW-DF2": [-16.7, -13.7, -11.6], "optB88-vdW": [-11.6, -9.6, -8.1], "HSE06-D3(BJ)": [-15.5, -12.7, -10.8], "ωB97M-V": [-12.2, -10.0, -8.5], "spread": [5.1, 4.1, 3.5]}}]}}, "run_times": ["annealing of the layer with the learned potential PET-MAD and D3(BJ), 2 runs (144 to 157 atoms): 363 to 955 s each on 16 vCPUs (AMD EPYC, Intel Xeon).", "search for the precursor's poses on the layer with the learned potential PET-MAD and D3(BJ), 2 runs (161 to 174 atoms): 793 to 1,143 s each on 16 vCPUs (AMD EPYC).", "search for the precursor's reaction in the layer with the learned potential PET-MAD and D3(BJ), 7 runs (161 to 174 atoms): 1,517 to 3,257 s each on 16 vCPUs (AMD EPYC, Intel Xeon).", "r²SCAN+rVV10 relaxation of a molecule in the DFT code, with the learned potential PET-MAD choosing the steps, 2 runs (2 to 17 atoms): 14 to 42 s each on 8 vCPUs (AMD EPYC).", "r²SCAN+rVV10 single point of a molecule in the DFT code, with a search for lower electronic states, 2 runs (2 to 17 atoms): 18 to 45 s each on 8 vCPUs (AMD EPYC).", "r²SCAN+rVV10 relaxation, with the learned potential PET-MAD choosing the steps, 26 runs (144 to 174 atoms): 21 to 582 s each on 16 vCPUs (AMD EPYC, Intel Xeon).", "anneals by molecular dynamics, and relaxations with a learned potential, and not DFT, 7 runs (161 to 174 atoms): 58 to 182 s each on one shared H100.", "r²SCAN+rVV10 single point, with a search for lower electronic states, 22 runs (144 to 174 atoms): 55 to 428 s each on 16 vCPUs (AMD EPYC, Intel Xeon).", "r²SCAN+rVV10 held relaxation, with the learned potential PET-MAD choosing the steps, 2 runs (174 atoms): 103 to 165 s each on 16 vCPUs (AMD EPYC, Intel Xeon).", "r²SCAN+rVV10 search for a saddle in the DFT code, with the learned potential PET-MAD choosing the steps, 8 runs (161 to 174 atoms): 167 to 2,123 s each on 16 vCPUs (AMD EPYC, Intel Xeon).", "rev-vdW-DF2 single point, with a search for lower electronic states, 7 runs (144 to 174 atoms): 37 to 163 s each on 16 vCPUs (AMD EPYC, Intel Xeon).", "optB88-vdW single point, with a search for lower electronic states, 7 runs (144 to 174 atoms): 33 to 141 s each on 16 vCPUs (AMD EPYC).", "HSE06-D3(BJ) single point, with a search for lower electronic states, 7 runs (144 to 174 atoms): 173 to 1,172 s each on 16 vCPUs (AMD EPYC, Intel Xeon).", "ωB97M-V single point, with a search for lower electronic states (157 atoms): 31 s on one H100.", "rev-vdW-DF2 single point of a molecule in the DFT code, with a search for lower electronic states, 2 runs (2 to 17 atoms): 12 to 36 s each on 8 vCPUs (AMD EPYC).", "optB88-vdW single point of a molecule in the DFT code, with a search for lower electronic states, 2 runs (2 to 17 atoms): 10 to 38 s each on 8 vCPUs (AMD EPYC).", "HSE06-D3(BJ) single point of a molecule in the DFT code, with a search for lower electronic states (17 atoms): 16 s on one H200.", "ωB97M-V single point of a molecule in the DFT code, with a search for lower electronic states (17 atoms): 24 s on one H200.", "HSE06-D3(BJ) single point of a molecule in the DFT code, with a search for lower electronic states (2 atoms): 11 s on 8 vCPUs (AMD EPYC).", "ωB97M-V single point of a molecule in the DFT code, with a search for lower electronic states (2 atoms): 28 s on 8 vCPUs (AMD EPYC).", "rev-vdW-DF2 single points on 6 structures in the DFT code, with a search for lower electronic states (174 atoms): 696 s on 16 vCPUs (Intel Xeon).", "optB88-vdW single points on 6 structures in the DFT code, with a search for lower electronic states (174 atoms): 912 s on 16 vCPUs (Intel Xeon).", "HSE06-D3(BJ) single points on 6 structures in the DFT code, with a search for lower electronic states (174 atoms): 1,435 s on 16 vCPUs (Intel Xeon).", "ωB97M-V single points on 6 structures in the DFT code, with a search for lower electronic states (174 atoms): 6,014 s on 16 vCPUs (Intel Xeon).", "ωB97M-V single point, with a search for lower electronic states, 6 runs (144 to 174 atoms): 684 to 1,084 s each on 16 vCPUs (AMD EPYC, Intel Xeon).", "rev-vdW-DF2 single points on 9 structures in the DFT code, with a search for lower electronic states (161 atoms): 563 s on 16 vCPUs (Intel Xeon).", "optB88-vdW single points on 9 structures in the DFT code, with a search for lower electronic states (161 atoms): 676 s on 16 vCPUs (Intel Xeon).", "HSE06-D3(BJ) single points on 9 structures in the DFT code, with a search for lower electronic states (161 atoms): 3,114 s on 16 vCPUs (Intel Xeon).", "ωB97M-V single points on 9 structures in the DFT code, with a search for lower electronic states (161 atoms): 11,590 s on 16 vCPUs (Intel Xeon)."]}